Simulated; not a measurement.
{"formula": "CuCoAs2O7", "space_group": "P1", "property": "band gap and magnetic moments under pressure", "method": {"name": "r²SCAN+U (U = 2.3 eV on Co), from cells of slightly less and more volume with the shape and atoms relaxed, at 0 K", "program": "dft", "known_error": "In our tests of r²SCAN on nine mostly stiff crystals without moments, the gap's dE/d ln V was on average 1.0 eV from the measured one and its dE/dP 7 meV per GPa, though a soft crystal's error per GPa can be many times that, and those tests say nothing of a magnet's slopes."}, "notes": ["The remaining notes are on the crystal's structure and ground state.", "r²SCAN binds monovalent Cu in oxides too weakly against divalent Cu and the metal, by about 0.1 eV for each Cu atom in our test against measurement. So it makes Cu₂O unstable against CuO and Cu, though the real one is stable.", "r²SCAN+U can choose the wrong magnetic order, or give one to a crystal that really has none."], "caution": "The crystal's structure or ground state is in some doubt; see the notes after the results.", "structure": {"cell": {"a": 4.807, "b": 5.418, "c": 5.405, "alpha": 103.19, "beta": 98.29, "gamma": 100.97}, "sites": [["Cu", "1a", 0, 0, 0], ["Co", "1a", 0.0714, 0.59, 0.3518], ["As", "1a", 0.4813, 0.4736, 0.8858], ["As", "1a", 0.6785, 0.0249, 0.4668], ["O", "1a", 0.259, 0.3424, 0.0609], ["O", "1a", 0.3346, 0.6129, 0.6798], ["O", "1a", 0.3526, 0.8834, 0.2835], ["O", "1a", 0.6282, 0.2144, 0.7563], ["O", "1a", 0.7917, 0.6816, 0.0722], ["O", "1a", 0.8652, 0.2112, 0.308], ["O", "1a", 0.8962, 0.861, 0.6084]], "relaxed_in": "r²SCAN+U (U = 2.3 eV on Co)", "starting_structure": "a calculated one from the Open Quantum Materials Database"}, "values": {"gap_slope_with_pressure_meV_per_GPa": -27.4, "gap_slope_with_log_volume_eV": 2.87, "least_direct_gap_slope_with_log_volume_eV": 2.63, "log_moment_slope_with_log_volume": 0.2, "hydrostatic_bulk_modulus_GPa": 105}, "ground_state": {"method": "r²SCAN+U", "program": "dft", "energy_above_hull_meV_per_atom": 34, "band_gap_eV": 1.04, "magnetic_order": "antiferromagnetic"}, "notes_on_the_results": {"notes": ["With 2% less and more volume (steps of 0.02 in ln V), and the shape and atoms relaxed, in the same magnetic order, the pressure changes by +2.23 and −1.96 GPa, which is a bulk modulus of 105 GPa. Each 1% of volume changes a by 0.34%, b by 0.33% and c by 0.35%, and the angles too.", "The r²SCAN+U gap changes by −57 meV when squeezed and by +58 meV when stretched, so dE/d ln V is 2.87 eV and dE/dP is −27.4 meV per GPa.", "The least direct gap changes by −52 meV when squeezed and by +53 meV when stretched, so its dE/d ln V is 2.63 eV and its dE/dP is −25.1 meV per GPa.", "The integral of the spin density's size, which is 0.35 μB per atom, changes by −0.40% when squeezed and by +0.39% when stretched, so d ln m/d ln V is 0.20.", "The remaining notes are on the crystal's structure and ground state.", "The crystal's relaxation moved far from the starting structure.", "The crystal has moments on Cu, which has no U, and in our tests on such compounds the gap in r²SCAN+U was typically a third of HSE06's."]}, "run_times": {"this_property": ["r²SCAN+U relaxation in a fixed cell, 11 runs (22 atoms, 168 k-points, spin-polarised): from 71 s (2 steps) to 3.4 min (6 steps) on 16 vCPUs (AMD EPYC), summing to 27 min.", "r²SCAN+U single point with band energies, 3 runs (22 atoms, 168 k-points, bands at 75 k-points, spin-polarised): 62 s to 1.7 min each on 16 vCPUs (AMD EPYC), summing to 4.2 min.", "Together these used 8.4 vCPU-hours."]}}